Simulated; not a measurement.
{"formula": "Zr3NbMn8", "space_group": "Cm", "property": "relaxed structure and formation energy", "method": {"name": "r²SCAN", "program": "dft", "known_error": "On magnetic metals in our tests, it missed measured formation enthalpies by 0.08 eV per atom and volumes by 2% on average. Its competing phases and elements may have used any of our builds. Put on one zero, their energies agreed within 0.13 meV per atom in nine of ten, but about one magnetic run in fifty ended in another state."}, "notes": ["A learned potential took the relaxation's first steps, and DFT finished it. No distortion of lower symmetry was looked for, except any that an order of spins or orbitals brings, so the crystal may be unstable against one.", "The hull is built from a list of measured and predicted phases of these elements, in the same method. Most of those were relaxed by a learned potential and then loosely by DFT, which in a few left the potential's cell as it was.", "In our tests the cohesive energies of 22 transition metals missed by 0.4 eV per atom on average, and a compound carries its elements' errors in proportion.", "The states at the Fermi level are averaged over about 0.1 eV.", "A label such as Zr1 counts that element's sites, in the structure's order.", "The formation energy is relative to ω-Zr (lower in r²SCAN than its usual form), bcc Nb and antiferromagnetic δ-Mn (lower in r²SCAN than its usual form).", "Our list of phases has no other structure of this formula, so none was compared.", "A non-collinear magnetic order, of which none was calculated, may be lower.", "r²SCAN can give a metal moments that are too large, or that the real one lacks, and can choose the wrong order.", "r²SCAN's large moments on Mn made several metals' volumes over 5% too large in our tests."], "caution": "Some of these results are doubtful; see the notes after them.", "structure": {"cell": {"a": 8.781, "b": 5.231, "c": 8.901, "beta": 108.88}, "sites": [["Zr", "2a", 0, 0, 0], ["Zr", "2a", 0.1467, 0, 0.373], ["Zr", "2a", 0.5238, 0, 0.5072], ["Nb", "2a", 0.6234, 0, 0.8752], ["Mn", "2a", 0.0745, 0, 0.692], ["Mn", "2a", 0.312, 0, 0.9407], ["Mn", "2a", 0.5737, 0, 0.1845], ["Mn", "2a", 0.8323, 0, 0.4361], ["Mn", "4b", 0.3221, 0.2513, 0.1847], ["Mn", "4b", 0.3254, 0.2499, 0.6912]], "relaxed_in": "r²SCAN", "before_relaxation": {"source": "a calculated one, made by putting other elements into a structure from the Materials Project or the Crystallography Open Database and relaxing it with the learned potential PET-OMat", "space_group": "R3m", "cell": {"a": 4.939, "c": 24.097}, "sites": [["Zr", "3a", 0, 0, 0], ["Zr", "3a", 0, 0, 0.1257], ["Zr", "3a", 0, 0, 0.5014], ["Nb", "3a", 0, 0, 0.6259], ["Mn", "3a", 0, 0, 0.3131], ["Mn", "3a", 0, 0, 0.8132], ["Mn", "9b", 0.1661, 0.8339, 0.8978], ["Mn", "9b", 0.1674, 0.8326, 0.3951]]}}, "values": {"formation_energy_eV_per_atom": -0.103, "energy_above_hull_meV_per_atom": 34, "cohesive_energy_eV_per_atom": 4.21, "band_gap_eV": 0.0, "states_at_fermi_level_per_eV_per_atom": 0.74, "unenhanced_sommerfeld_coefficient_mJ_per_K2_per_mol_of_atoms": 1.73, "density_g_per_cm3": 6.92, "volume_Å3_per_atom": 16.12, "magnetic_order": "ferrimagnetic", "kind_of_order_is_decided_in_this_method": false, "net_moment_μB_per_formula_unit": 4.91, "dimensions_of_bonding": 3, "is_polar": true, "nearest_neighbours_Å": {"Mn–Mn": 2.5, "Nb–Mn": 2.91, "Zr–Mn": 2.92}, "neighbours": {"Zr1": "12 Mn at 2.92 to 3.07 Å, 3 Nb (1 at 3.13 and 2 at 3.17 Å) and 1 Zr at 3.15 Å", "Zr2": "12 Mn at 2.93 to 3.10 Å and 4 Zr (1 at 3.14, 1 at 3.15 and 2 at 3.20 Å)", "Zr3": "12 Mn at 2.93 to 3.13 Å, 1 Nb at 3.10 Å and 3 Zr (1 at 3.14 and 2 at 3.20 Å)", "Nb": "12 Mn at 2.91 to 3.07 Å and 4 Zr (1 at 3.10, 1 at 3.13 and 2 at 3.17 Å)", "Mn1": "6 Mn (1 at 2.50, 2 at 2.55 and 3 at 2.56 Å), 4 Zr (1 at 3.02, 2 at 3.04 and 1 at 3.10 Å) and 2 Nb at 3.04 Å [icosahedron]", "Mn2": "6 Mn at 2.50 to 2.61 Å, 3 Zr (1 at 2.95 and 2 at 3.05 Å) and 3 Nb (1 at 2.97 and 2 at 3.05 Å) [icosahedron]", "Mn3 and Mn5": "6 Mn at 2.52 to 2.63 Å, 1 Nb at 2.92 to 3.04 Å and 5 Zr at 2.92 to 3.13 Å [icosahedron]", "Mn4": "6 Mn at 2.56 to 2.64 Å and 6 Zr at 2.97 to 3.06 Å [icosahedron]", "Mn6": "6 Mn at 2.55 to 2.64 Å, 2 Nb at 2.91 and 3.07 Å and 4 Zr (1 at 2.93, 1 at 2.98 and 2 at 3.05 Å) [icosahedron]"}, "lowest_mixture_of_other_formulas": [{"formula": "ZrMn2", "space_group": "P6_3/mmc", "share_of_atoms": 0.75, "formation_energy_eV_per_atom": -0.171, "structure_is_from": "the Materials Project"}, {"formula": "NbMn2", "space_group": "Ama2", "share_of_atoms": 0.25, "formation_energy_eV_per_atom": -0.037}], "energy_above_that_mixture_meV_per_atom": 34}, "notes_on_the_results": {"notes": ["The crystal's relaxation began in space group R3m with 12 atoms in the primitive cell, and didn't keep that symmetry.", "The magnetic order is undecided, since the lowest states are too close to rank with confidence.", "Against the structure on which the magnetic orders were first compared, the lowest one's relaxation strains the crystal by up to 3.2% and shifts atoms by up to 0.12 Å."]}, "run_times": {"relaxation_and_ground_state": ["The learned potential PET-OMat, first guess at the structure, which DFT may not use (12 atoms): 10 s on 4 vCPUs (AMD EPYC).", "r²SCAN single point (12 atoms, 64 k-points, spin-polarised): 70 s on 4 vCPUs (AMD EPYC).", "r²SCAN relaxation, 9 runs (12 atoms, spin-polarised): from 17 s (196 k-points, 3 steps) to 88 s (196 k-points, 7 steps) on 16 vCPUs (AMD EPYC), summing to 7.6 min.", "r²SCAN single point, 9 runs (12 atoms, 256 k-points, spin-polarised, light settings): 24 to 40 s each on 4 vCPUs (AMD EPYC), summing to 5.1 min.", "r²SCAN single point, 49 runs (spin-polarised): from 15 s (12 atoms, 256 k-points, light settings) to 85 s (12 atoms, 500 k-points) on 16 vCPUs (AMD EPYC), summing to 21 min.", "r²SCAN single point with band energies (12 atoms, 480 k-points, bands at 356 k-points, spin-polarised): 68 s on 16 vCPUs (AMD EPYC).", "Together these used 8.4 vCPU-hours."]}}